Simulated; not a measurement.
{"formula": "BaCuTe2Se4", "space_group": "I-42m", "property": "plasma frequency and Fermi velocity", "method": {"name": "r²SCAN+rVV10", "program": "The DFT code and BoltzTraP2 26.3.1", "known_error": "In our tests on 28 metals, its plasma frequencies missed the measured ones by 13% in the median and were mostly too high, most of all in the magnets Fe and FeSn, at 1.7 and 2.6 times the measured."}, "notes": ["BoltzTraP2 interpolated the bands from 1639 irreducible k-points. The sums over the Fermi surface are at 300 K, without spin–orbit coupling. The plasma frequency is Drude's, unscreened. All electrons are taken to have one mean free path λ, which isn't calculated. Correlations that make electrons heavier are left out."], "structure": {"cell": {"a": 7.4, "c": 7.96}, "sites": [["Ba", "2a", 0, 0, 0], ["Cu", "2b", 0, 0, 0.5], ["Te", "4d", 0, 0.5, 0.25], ["Se", "8i", 0.1973, 0.1973, 0.3441]], "relaxed_in": "r²SCAN+rVV10", "starting_structure": "a calculated one from the Alexandria database"}, "values": {"plasma_frequency_eV": 3.86, "rms_fermi_velocity_1e5_m_per_s": 6.15, "resistivity_times_mean_free_path_1e-16_ohm_m2": 21.5, "lowest_plasma_frequency_eV": 1.34, "highest_plasma_frequency_eV": 4.63, "resistivity_times_mean_free_path_along_best_axis_1e-16_ohm_m2": 15.2, "resistivity_times_mean_free_path_along_worst_axis_1e-16_ohm_m2": 126}, "ground_state": {"method": "r²SCAN+rVV10", "program": "dft", "energy_above_hull_meV_per_atom": 50, "magnetic_order": "none"}, "notes_on_the_results": {"notes": ["The plasma frequency is 4.63 eV in the ab plane and 1.34 along c, with a root mean square of 3.86. On their own k-mesh, these sums have 0.41 states per eV and atom at the Fermi level.", "The resistivity times λ is 15.2 × 10⁻¹⁶ Ω m² in the ab plane and 126 along c, with a harmonic mean of 21.5."]}, "run_times": {"this_property": ["r²SCAN+rVV10 single point with band energies (8 atoms, 192 k-points, bands at 40 k-points): 24 s on 4 vCPUs (AMD EPYC).", "r²SCAN+rVV10 single point with band energies, 8 runs (8 atoms, 192 k-points): from 15 s (bands at 102 k-points) to 84 s (bands at 1,639 k-points) on 16 vCPUs (AMD EPYC), summing to 4.8 min.", "BoltzTraP2, band interpolation and Boltzmann transport, 5 runs (8 atoms, 5 bands): from 5 s (40 irreducible k-points) to 33 s (1,639 irreducible k-points) on 4 vCPUs, summing to 55 s.", "Together these used 83 vCPU-minutes."]}}